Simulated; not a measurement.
{"formula": "MgMoPd6", "space_group": "P4/mmm", "property": "electric field gradients and quadrupole couplings", "method": {"name": "r²SCAN", "program": "our DFT code", "known_error": "In our tests on 74 crystals, none a known magnet or with a U, 83 quadrupole couplings lay typically 10% from the measured ones, but small ones can be far off, and in four salts with nearly degenerate d orbitals Fe's Mössbauer splittings were mostly 1.6 to 3 times too large."}, "notes": ["The gradients are for atoms at rest. Vzz is the tensor's principal value of largest size. A coupling is the size of eQVzz/h, for the isotope's tabulated quadrupole moment Q (Stone, IAEA, INDC(NDS)-0833, 2021). A site's number counts its element's sites in the structure's order.", "The gradients are those of the magnetic state, whose order, uneven filling of the orbitals or slight distortion can give a site a gradient or an asymmetry that the structure's symmetry forbids. Where it makes a site's atoms differ, the largest is given. An NQR line leaves out the hyperfine field of that order, which would split it."], "caution": "Some of these results are doubtful; see the notes after them.", "values": {"sites": {"Mg": {"Vzz_1e21_V_per_m2": 0.29, "asymmetry": 0.0, "Vzz_axis": "along c", "isotope": "25Mg", "quadrupole_coupling_size_MHz": 1.39, "highest_NQR_line_MHz": 0.418}, "Mo": {"Vzz_1e21_V_per_m2": 1.43, "asymmetry": 0.0, "isotope": "95Mo", "quadrupole_coupling_size_MHz": 0.761, "highest_NQR_line_MHz": 0.228}, "Pd1": {"Vzz_1e21_V_per_m2": -4.86, "asymmetry": 0.0, "isotope": "105Pd", "quadrupole_coupling_size_MHz": 77.6, "highest_NQR_line_MHz": 23.3}, "Pd2": {"Vzz_1e21_V_per_m2": -7.71, "asymmetry": 0.0, "isotope": "105Pd", "quadrupole_coupling_size_MHz": 123, "highest_NQR_line_MHz": 36.9}, "Pd3": {"Vzz_1e21_V_per_m2": -7.81, "asymmetry": 0.22, "isotope": "105Pd", "quadrupole_coupling_size_MHz": 125, "highest_NQR_line_MHz": 37.1}}}, "structure": {"cell": {"a": 3.909, "c": 7.854}, "sites": [["Mg", "1a", 0, 0, 0], ["Mo", "1b", 0, 0, 0.5], ["Pd", "1c", 0.5, 0.5, 0], ["Pd", "1d", 0.5, 0.5, 0.5], ["Pd", "4i", 0, 0.5, 0.2587]], "relaxed_in": "r²SCAN", "starting_structure": "a calculated one from the Alexandria database"}, "ground_state": {"method": "r²SCAN", "program": "our DFT code", "energy_above_hull_meV_per_atom": 5, "magnetic_order": "antiferromagnetic", "kind_of_order_is_decided_in_this_method": false}, "notes_on_the_results": {"notes": ["The gradient at Pd1, Pd2 and Pd3 is what is left of large parts that cancel. In our repeats of gradients over 0.3 × 10²¹ V/m² that passed our other checks, our DFT code's and VASP's sizes differed by over a quarter at 3 of 36 sites of Pd and 12 of 55 of Pt.", "At Mo, Pd1, Pd2 and Pd3, a coarser mesh of k-points may change the gradient by up to a quarter, or by 0.04 × 10²¹ V/m² where it is small.", "The remaining notes are on the crystal's structure and ground state.", "The crystal lies 5 meV per atom above another structure of this formula, one built by analogy with a form of MgPd₆Sb, in space group P4/mmm too but with its atoms arranged differently.", "The magnetic order is undecided, since the lowest states are too close to rank with confidence. DFT often gives a metal weak moments that the real one lacks, so this one's may not be real."]}, "run_times": {"this_property": ["Our DFT code, r²SCAN single point with electric field gradients, 2 runs (16 atoms, spin-polarised): 38 s (392 k-points) and 69 s (768 k-points) on 16 vCPUs (AMD EPYC)."]}}